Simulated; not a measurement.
{"material": "amorphous La₀.₈Si₀.₂O₀.₉₇N₀.₄₂ on 4H-SiC", "family": "amorphous insulators on GaN and silicon carbide", "design": {"channel": "4H-SiC", "host": "La", "guest": "Si", "share": 0.2, "nitrogen": 0.3}, "what": "band alignment of amorphous La₀.₈Si₀.₂O₀.₉₇N₀.₄₂ on 4H-SiC(0001)", "method": "The line-up is the mean of 10 stacks in r²SCAN, and the insulator's edges are the median of 6 vibrating cells in dielectric-dependent PBE0. All were quenched with the learned potential PET-MAD. The channel's edges are HSE06's, with spin–orbit coupling. The code is our DFT code, but for the channel's lattice and spin–orbit shift and the permittivity, which are VASP's. The interfaces are abrupt, with no interlayer. A stack has a gap if r²SCAN gives it over 0.3 eV at its one k-point. The others are averaged in, and the barriers are unsound if they are the majority. The optical permittivity is from r²SCAN in VASP.", "check_against_measurements": {"summary": "Barriers for holes were compared with 18 photoemission values from three groups, mostly of simple oxides on GaN. A change of insulator within one group's values was 0.63 eV off, against 1.03 eV for predicting no change, but among the metal oxides alone it was hardly better than predicting no change. Barriers for electrons failed the same check (1.6 eV off, no better than no change), and oxynitrides, the interface's own dipole and the other properties are unchecked.", "properties": {"barrier for holes": {"bar": "missed, with an error in a change of 0.63 eV, where 0.5 was allowed and predicting no change gives 1.03", "least_change_taken_as_resolved": "0.65 eV"}}, "failed": {"barrier for electrons": "an error in a change of 1.63 eV, against a bar of 0.50 and 1.60 for predicting no change"}}, "known_limit": "Against 12 measured cases on GaN and SiC, ten of this method's conduction edges were within about 0.8 eV, as often high as low. MgO's was about 3 eV too low, and that of an oxide of Al and Ti 1.5 eV too high. So a change in the barrier for electrons between insulators was no better than predicting none.", "caveats": ["By our own rule, a cell is partly crystallised if its cations' strongest Bragg peak is over half a perfect crystal's. Glassy ones have 0.15 to 0.4 of it, and some lie between.", "The hybrid's gaps of these glasses can miss those of real films by about 2 eV either way. Silica's is 9.9 eV against a measured 8.9 (Afanas'ev and Stesmans, 2000), and MgO's barriers on GaN are 2.3 eV for holes and 0.1 for electrons, against a measured 1.2 and 2.8 (Supardan and colleagues, 2019)."], "percent_of_stacks_with_a_gap": 100.0, "channel_gap_ev": 3.137, "values": {"electron_barrier_ev": 0.295, "hole_barrier_ev": 0.292, "insulator_gap_ev": 3.724, "density_g_cm3": 5.677, "optical_permittivity": 4.624}, "standard_errors_of_sampling": {"electron_barrier_ev": 0.148, "hole_barrier_ev": 0.136, "insulator_gap_ev": 0.135, "density_g_cm3": 0.036, "optical_permittivity": 0.034}, "partly_crystallised_but_counted_with_the_rest": {"stacks": "0 of 10", "cells_of_the_glass": "0 of 6"}, "definitions": "The barrier for holes is the channel's valence edge less the insulator's, and that for electrons is the insulator's conduction edge less the channel's. By our own rule, the glass's valence edge passes over one filled level for every 20 anions, which in oxides usually puts it 0.2 to 0.7 eV under the highest, and with nitrogen can put it further. Its conduction edge passes over up to as many empty levels that are spread over fewer than ten atoms.", "run_times": ["r²SCAN and HSE06 on the channel's crystal in our DFT code (8 atoms): 8 s on 16 vCPUs (Intel Xeon).", "melt, quench and vibrations of the glass with PET-MAD, 6 runs (98 atoms): 1,778 to 2,466 s each on 4 vCPUs (AMD EPYC).", "r²SCAN relaxation of the glass in our DFT code, 6 runs (98 atoms): 191 to 949 s each on 16 vCPUs (AMD EPYC, Intel Xeon).", "levels of the glass in our DFT code, once with HSE06 and twice with dielectric-dependent PBE0, 6 runs (98 atoms): 305 to 619 s each on 16 vCPUs (AMD EPYC, Intel Xeon).", "melt and quench of the insulator on the channel with PET-MAD, 10 runs (274 atoms): 828 to 1,574 s each on 16 vCPUs (AMD EPYC).", "r²SCAN relaxation of the stack in our DFT code, 10 runs (370 atoms): 290 to 992 s each on 16 vCPUs (Intel Xeon)."]}